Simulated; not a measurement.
{"formula": "Al17O21N3", "space_group": "P1", "property": "spin–orbit splittings at the band edges", "method": {"name": "r²SCAN with spin–orbit coupling", "program": "dft", "known_error": "In our tests on 11 semiconductors with no atom heavier than tellurium, r²SCAN's split-off energies were typically 5% under the measured ones (in Carrier and Wei, arXiv:cond-mat/0403409), while its gaps are usually too narrow, and its spin splittings have had only one test against measurement (Sakano et al., arXiv:1205.3005)."}, "notes": ["The bands, and so the gap, were made self-consistent with spin–orbit coupling, with no atom moved.", "Coordinates of k are in the reciprocal axes of the conventional cell.", "The remaining notes are on the crystal's structure and ground state.", "The gap in r²SCAN is typically 20 to 30% too narrow, by our tests."], "structure": {"cell": {"a": 5.656, "b": 7.923, "c": 9.642, "alpha": 66.23, "beta": 73, "gamma": 89.6}, "sites": [["Al", "1a", 0, 0, 0], ["Al", "1a", 0.0035, 0.9971, 0.5058], ["Al", "1a", 0.0824, 0.7012, 0.8335], ["Al", "1a", 0.1706, 0.1708, 0.6706], ["Al", "1a", 0.1809, 0.6571, 0.1637], ["Al", "1a", 0.2633, 0.6253, 0.5082], ["Al", "1a", 0.3358, 0.3366, 0.8489], ["Al", "1a", 0.3518, 0.3309, 0.3305], ["Al", "1a", 0.4191, 0.0327, 0.1677], ["Al", "1a", 0.5026, 0.9963, 0.5072], ["Al", "1a", 0.5951, 0.9652, 0.8413], ["Al", "1a", 0.6521, 0.6619, 0.6833], ["Al", "1a", 0.6692, 0.659, 0.1627], ["Al", "1a", 0.7441, 0.3687, 0.505], ["Al", "1a", 0.8243, 0.3295, 0.8465], ["Al", "1a", 0.8287, 0.8228, 0.3447], ["Al", "1a", 0.9234, 0.294, 0.1779], ["O", "1a", 0.0096, 0.2475, 0.002], ["O", "1a", 0.0145, 0.2391, 0.5029], ["O", "1a", 0.1457, 0.904, 0.1723], ["O", "1a", 0.1682, 0.4164, 0.1891], ["O", "1a", 0.1678, 0.4047, 0.6833], ["O", "1a", 0.1694, 0.9243, 0.6612], ["O", "1a", 0.3206, 0.089, 0.843], ["O", "1a", 0.3272, 0.0814, 0.3427], ["O", "1a", 0.338, 0.5754, 0.8327], ["O", "1a", 0.3429, 0.5828, 0.3256], ["O", "1a", 0.4944, 0.7577, 0.0202], ["O", "1a", 0.504, 0.2407, 0.9958], ["O", "1a", 0.6619, 0.4175, 0.6837], ["O", "1a", 0.6679, 0.4205, 0.1813], ["O", "1a", 0.6804, 0.9111, 0.6662], ["O", "1a", 0.6897, 0.9046, 0.1726], ["O", "1a", 0.8415, 0.0677, 0.3468], ["O", "1a", 0.8399, 0.5764, 0.8219], ["O", "1a", 0.8477, 0.595, 0.326], ["O", "1a", 0.9982, 0.7589, 0.5003], ["O", "1a", 1.0001, 0.7455, 0.0137], ["N", "1a", 0.4823, 0.2355, 0.5063], ["N", "1a", 0.5239, 0.7585, 0.506], ["N", "1a", 0.8615, 0.0945, 0.8358]], "relaxed_in": "r²SCAN", "starting_structure": "a calculated one from the Materials Project"}, "values": {"r²SCAN_gap_without_the_coupling_eV": 4.98, "r²SCAN_gap_with_the_coupling_eV": 4.98, "valence_top_at": "near k = (0.07, 0.35, −0.2)", "conduction_bottom_at": "Γ", "valence_spin_splitting_meV": 1, "conduction_spin_splitting_meV": 0, "conduction_spin_splitting_coefficient_α_eV_Å": "under 0.05"}, "ground_state": {"method": "r²SCAN", "program": "dft", "energy_above_hull_meV_per_atom": 52, "magnetic_order": "none"}, "notes_on_the_results": {"notes": ["Without the coupling, neither edge is a threefold level that lies clear of the other bands, so no split-off energy is given.", "Spins at the valence edge: the band's two branches lie 1.2 meV apart. The edge lies 0.187 Å⁻¹ from the zone-boundary point k = (0, 0.5, 0), where time reversal makes them meet, and 26 meV higher than the band there. That is more than the splitting, so the edge has been moved by something else, and no linear coefficient describes it.", "Spins at the conduction edge: the band's two branches lie within 1 meV of each other. Near Γ they have no splitting that is linear in k, or one with a coefficient under 0.05 eV Å."]}, "run_times": {"this_property": ["r²SCAN+SOC single point with band energies (41 atoms, 36 k-points, with a search for the band edges over many further k-points): 25 min on 16 vCPUs (AMD EPYC)."]}}